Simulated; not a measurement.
{"formula": "Sr3ZnPdO6", "space_group": "R-3c", "property": "point defect", "of": {"defect": "Zn vacancy"}, "method": {"name": "DD-RSH-CAM supercell at one k-point, with the atoms held where r²SCAN left them after a search in PBEsol, and corrected for its size", "program": "VASP 6.6.1, with our DFT code for the band gap and the permittivities, and pydefect 0.10.1 for the correction"}, "notes": ["Charges from +2 to −2 were calculated, in a supercell of 66 atoms whose images lie 9.6 Å apart. There, at one mean-value k-point, away from Γ, VASP relaxed 26 defect structures with PBEsol, and then, with r²SCAN, the best at each charge that the defect held. A relaxation stops, often at its first step in the second functional, once it is predicted to gain under 4 meV more in the first or 8 meV in the second, and that gain is counted. One that runs out of steps may have up to 50 meV left. The size correction (after Kumagai and Oba) uses a static permittivity of 13.1 to 14.1 by axis.", "VASP then ran DD-RSH-CAM on six of the defect's structures and on the perfect cell, with the atoms held. Those are the states that were stable in r²SCAN or might become so, and the hybrid hasn't tested any other charge. The valence-band top is the perfect cell's highest level, moved by r²SCAN's step from its k-point to the true top, and the gap of 5.3 eV is DD-RSH-CAM's by our DFT code. DD-RSH-CAM's share of exact exchange falls from 100% at short range to 22% at long range, which is the inverse of the crystal's electronic permittivity, and is half way between at 0.3 Å. Where a band edge is made of d levels whose shell isn't full, DD-RSH-CAM's gap can be far too wide: by 1 to 3 eV in the monoxides from MnO to NiO (Liu et al., 2020, J. Phys.: Condens. Matter 32, 015502). In our tests it is 0.7 eV too wide in TiO₂, whose shell is empty, and in LiCoO₂, whose cobalt has no moment, it is 6.5 eV where HSE06 gives 4.2.", "At a charge of 0 or above, the vacancy's holes can bond the anions around it in many ways. So further starting structures brought those anions together, or moved one towards the empty site. The most promising new structures, if any, were also relaxed in r²SCAN, and count where it finds them clearly lower. A still lower one isn't ruled out.", "The remaining notes are on the crystal's structure and ground state.", "The gap of an oxide of Zn, Cd, In or tetravalent Sn in r²SCAN is often half the real one."], "caution": "Some of these results are doubtful; see the notes after them.", "values": {"host_band_gap_eV": 5.32, "stable_charges": null, "transition_levels": [{"charges": "+2/+1", "above_valence_band_eV": 1.15, "below_conduction_band_eV": 4.18}, {"charges": "+1/0", "above_valence_band_eV": null, "below_conduction_band_eV": null}, {"charges": "0/-1", "above_valence_band_eV": null, "below_conduction_band_eV": null}, {"charges": "-1/-2", "above_valence_band_eV": 2.06, "below_conduction_band_eV": 3.26}]}, "structure": {"cell": {"a": 9.607, "c": 11.12}, "sites": [["Sr", "18e", 0.3658, 0, 0.25], ["Zn", "6a", 0, 0, 0.25], ["Pd", "6b", 0, 0, 0], ["O", "36f", 0.0211, 0.1731, 0.3871]], "relaxed_in": "r²SCAN", "starting_structure": "a guess, made by putting other elements into another crystal's structure, and relaxing or resizing it with learned potentials"}, "ground_state": {"method": "r²SCAN", "program": "our DFT code", "energy_above_hull_meV_per_atom": 0, "magnetic_order": "none"}, "notes_on_the_results": {"notes": ["The study in r²SCAN has these doubts. The closed shell at a charge of 0 came out unstable beside a stable open one, from whose structure it wasn't started. So a lower form or spin of it may have been missed, and its energy and levels aren't settled. The hybrid ran only on its structures, so a level beside a charge of 0 isn't settled here either.", "As the Fermi level rises through the gap, the defect's charge seems to go from +2 to +1, then 0, then −1, then −2. (+2/+1) lies 1.15 eV above the valence-band top and 4.18 eV below the conduction-band bottom. (+1/0) isn't settled, and came out 1.45 eV above the valence-band top and 3.87 eV below the conduction-band bottom. (0/−1) isn't settled, and came out 1.55 eV above the valence-band top and 3.78 eV below the conduction-band bottom. (−1/−2) lies 2.06 eV above the valence-band top and 3.26 eV below the conduction-band bottom.", "Counting from the valence-band top, the study from r²SCAN's energies, in HSE06's gap of 3.8 eV, has (+1/−1) at 0.49 eV; (−1/−2) at 1.48 eV. That puts (+1/−1) 3.33 eV and (−1/−2) 2.34 eV below HSE06's conduction-band bottom. Not all of that study's levels are settled.", "At a charge of −2, its 6 nearest O (at first 2.19 Å away) move about 0.2 Å outwards. At a charge of −1, with one unpaired electron and 81% of the atoms' spin on one O, its 6 nearest O (at first 2.19 Å away) move about 0.2 Å outwards. At a charge of 0, its 6 nearest O (at first 2.19 Å away) move by up to 0.3 Å outwards and 0.6 Å inwards, and two O have formed a bond of 1.47 Å. At a charge of +1, with one unpaired electron and 80% of the atoms' spin on one O, its 6 nearest O (at first 2.19 Å away) move by up to 0.3 Å outwards and 0.6 Å inwards, and two O have formed a bond of 1.47 Å. At a charge of +2, its 6 nearest O (at first 2.19 Å away) move by up to 0.3 Å outwards and 0.6 Å inwards, and 4 atoms have between them formed 2 O–O bonds of 1.47 Å.", "At a charge of −1, DD-RSH-CAM leaves a force of 2.3 eV/Å, net of any in the perfect cell, on an atom, so that state might gain up to some tenths of an eV by relaxing.", "In the study in r²SCAN, the last hole at a charge of +2 is bound hardly more deeply, if at all, than one that traps itself in the perfect crystal, which gains perhaps 0.23 eV with its self-interaction avoided. So it may belong or pass to the host, and that charge may not be stable."], "on_the_method": {"known_error": "This sort of defect wasn't checked systematically, but donors' levels deeper than 0.1 eV were 0.4 eV from measured ones on average, and anion vacancies' 0.2 eV."}}, "run_times": {"this_property": ["Our DFT code, r²SCAN DFPT permittivity and Born charges with their ground state (22 atoms, 54 k-points, further k-points of its own for the field's response): 19 s on 16 vCPUs (AMD EPYC).", "Our DFT code, RPA@r²SCAN dielectric matrix at one q-point with its ground state (22 atoms, 4 k-points, 1,236 empty bands, 150 eV screening cutoff): 40 s on 16 vCPUs (Intel Xeon).", "Our DFT code, DD-RSH-CAM single point (22 atoms, 32 k-points): 53 s on 16 vCPUs (AMD EPYC).", "Our DFT code, DD-RSH-CAM's screened stand-in single point with band energies (22 atoms, 32 k-points, bands at 1 k-point): 81 s on 16 vCPUs (Intel Xeon).", "Our DFT code, r²SCAN single point (22 atoms, 32 k-points): 18 s on 4 vCPUs (Intel Xeon).", "Our DFT code, HSE06 single point with band energies (22 atoms, 32 k-points, bands at 1 k-point): 82 s on 16 vCPUs (Intel Xeon).", "Our DFT code, r²SCAN single point with band energies (22 atoms, 80 k-points, bands at 4 k-points): 24 s on 4 vCPUs (Intel Xeon).", "Our DFT code, r²SCAN DFPT Γ-point phonons, permittivity and Born charges with their ground state (22 atoms, 54 k-points, further k-points of its own for the field's response): 45 s on 16 vCPUs (AMD EPYC).", "pydefect, finite-size charge corrections, 35 runs: 2 to 6 s each on 4 vCPUs, summing to 1.7 min.", "Its runs, timed or not, include those on the perfect crystal, and the semilocal search for the defect's structures."]}}